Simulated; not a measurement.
{"formula": "Zn3AsICl2", "space_group": "Pm", "property": "Bader charges", "method": {"name": "r²SCAN+rVV10, with Bader's analysis of the density", "program": "our DFT code", "known_error": "In our tests on over 100 crystals, our DFT code's and VASP's mean charges of an element differed by 0.01 e in the median, and by about 0.3 e at most, in perchlorates, where our DFT code's match a calculation with all the electrons."}, "notes": ["Sites are numbered by element in the order of the structure's list, and are given only where an element's atoms differ by 0.05 e or more.", "A Bader charge is not an oxidation state: in a salt it's usually smaller, and in an alloy it also counts how the atoms share the space.", "Our own script averages the atoms' charges, and gives any maximum of the density on a bond between two like atoms of a non-metal or metalloid to those atoms.", "The values leave out spin–orbit coupling.", "The remaining notes are on the crystal's structure and ground state.", "The gap in r²SCAN+rVV10 is typically 20 to 30% too narrow, by our tests."], "structure": {"cell": {"a": 6.708, "b": 4.096, "c": 6.792, "beta": 94.98}, "sites": [["Zn", "1a", 0, 0, 0], ["Zn", "1a", 0.2718, 0, 0.5125], ["Zn", "1b", 0.4528, 0.5, 0.9682], ["As", "1a", 0.3075, 0, 0.8609], ["I", "1b", 0.4881, 0.5, 0.3771], ["Cl", "1a", 0.9654, 0, 0.3336], ["Cl", "1b", 0.808, 0.5, 0.9087]], "relaxed_in": "r²SCAN+rVV10", "starting_structure": "a calculated one, made by putting other elements into a structure from the Materials Project or the Crystallography Open Database and relaxing it with the learned potential PET-OMat"}, "values": {"mean_charges_e": {"Zn": 0.82, "As": -0.76, "I": -0.42, "Cl": -0.63}, "charges_of_unlike_sites_e": {"Zn1": 0.93, "Zn2": 0.81, "Zn3": 0.71}, "mean_basin_volumes_Å3": {"Zn": 15.5, "As": 30.6, "I": 42.8, "Cl": 31.7}}, "ground_state": {"method": "r²SCAN+rVV10", "program": "our DFT code", "energy_above_hull_meV_per_atom": 15, "magnetic_order": "none"}, "run_times": {"this_property": ["Our DFT code, r²SCAN+rVV10 single point with Bader charges (7 atoms, 192 k-points): 46 s on 4 vCPUs (Intel Xeon)."]}}